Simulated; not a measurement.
{"formula": "Sr3Ni2In3", "space_group": "C2/m", "property": "electric field gradients and quadrupole couplings", "method": {"name": "r²SCAN", "program": "our DFT code", "known_error": "In our tests on 74 crystals, 83 quadrupole couplings of various elements lay typically 10% from the measured ones, and within 25% four times in five, though small ones can be far off."}, "notes": ["The gradients are for atoms at rest. Vzz is the tensor's principal value of largest size. A coupling is the size of eQVzz/h, for the isotope's tabulated quadrupole moment Q (Stone, IAEA, INDC(NDS)-0833, 2021). A site's number counts its element's sites in the structure's order.", "Spin–orbit coupling is left out, which can move the gradients at and beside In. In our tests it moved some heavy elements' by next to nothing, and Bi's in Bi₂Se₃ by over half.", "The gradient at Ni is less sure than the known error says. In our repeats of gradients over 0.3 × 10²¹ V/m² that passed our other checks, our DFT code's and VASP's sizes differed by over a quarter at 17 of 48 sites of Ni and 12 of 44 of Ir, against 4% of all others."], "caution": "Some of these results are doubtful; see the notes after them.", "values": {"sites": {"Sr1": {"Vzz_1e21_V_per_m2": 1.67, "asymmetry": 0.8, "isotope": "87Sr", "quadrupole_coupling_size_MHz": 12.3, "highest_NQR_line_MHz": 1.94}, "Sr2": {"Vzz_1e21_V_per_m2": -4.67, "asymmetry": 0.11, "isotope": "87Sr", "quadrupole_coupling_size_MHz": 34.5, "highest_NQR_line_MHz": 5.74}, "Ni": {"Vzz_1e21_V_per_m2": 2.89, "asymmetry": 0.17, "isotope": "61Ni", "quadrupole_coupling_size_MHz": 11.3, "highest_NQR_line_MHz": 5.69}, "In1": {"Vzz_1e21_V_per_m2": 2.43, "asymmetry": 0.68, "Vzz_axis": "at 86° to its shortest bond (to Sr)", "isotope": "115In", "quadrupole_coupling_size_MHz": 45.4, "highest_NQR_line_MHz": 7.27}, "In2": {"Vzz_1e21_V_per_m2": 12.9, "asymmetry": 0.18, "Vzz_axis": "at 84° to its shortest bond (to Ni)", "isotope": "115In", "quadrupole_coupling_size_MHz": 241, "highest_NQR_line_MHz": 40.1}}}, "structure": {"cell": {"a": 18.39, "b": 4.251, "c": 5.65, "beta": 100.19}, "sites": [["Sr", "2a", 0, 0, 0], ["Sr", "4i", 0.1602, 0, 0.5739], ["Ni", "4i", 0.2267, 0, 0.0775], ["In", "2d", 0, 0.5, 0.5], ["In", "4i", 0.3523, 0, 0.9292]], "relaxed_in": "r²SCAN", "starting_structure": "a calculated one from the Alexandria database"}, "ground_state": {"method": "r²SCAN", "program": "our DFT code", "energy_above_hull_meV_per_atom": 41, "magnetic_order": "none"}, "notes_on_the_results": {"notes": ["At In1, a coarser mesh of k-points changes the gradient by 19%.", "By Löwdin's projections, In1's p orbital along the axis of Vzz holds 0.66 electrons, and the two across it 0.71 each on average; In2's p orbital along the axis of Vzz holds 0.75 electrons, and the two across it 0.81 each on average. These counts move charge from anions to cations, so they compare only between sites with like neighbours, and to about 0.03 electron. In our tests an imbalance of under 0.2 electron followed the gradient poorly.", "At Sr1, Sr2 and Ni, a coarser mesh of k-points may change the gradient by up to a quarter, or by 0.04 × 10²¹ V/m² where it is small.", "Where the asymmetry is near 1, Vzz's sign and axis say little."]}, "run_times": {"this_property": ["Our DFT code, r²SCAN single point with electric field gradients, 2 runs (8 atoms): 25 s (972 k-points) and 46 s (1,920 k-points) on 16 vCPUs (AMD EPYC).", "Our DFT code, r²SCAN single point (8 atoms, 480 k-points): 20 s on 16 vCPUs (AMD EPYC).", "Together these used 24 vCPU-minutes."]}}